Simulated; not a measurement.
{"formula": "Ba2LaSbO6", "space_group": "C2/m", "property": "orbital make-up of the electronic states", "method": {"name": "r²SCAN, with Löwdin's projections of the states", "program": "our DFT code", "known_error": "In our tests on 61 crystals, our DFT code and VASP agreed within 0.05 eV on a centre and 1 point on a share nine times in ten, but another choice of orbitals often changes a share by 10 to 60% of itself, and typically moves a centre by 0.1 eV, or by 0.3 for an early metal's d and 0.7 for a metal's p."}, "notes": ["Our DFT code projects the states on free atoms' orbitals, made orthogonal by Löwdin's method, and our own script averages over energy, so counts and shares are approximate.", "A shell's centre is the mean energy of the middle 80% of its filled states, over all its element's atoms, and its marks are the means around their 10% and 90% points. Its count includes its share of the bonds, so a formally empty shell has one too.", "What a shell has below the lowest energy that is counted, as in the 2s bands of N, O and F, is left out, so its count can be short.", "Energies are from the valence-band top, and states are counted down to −12 eV, or −17 for Ba 5p and Sb 5s. A shell may have gaps between its marks, so its centre is a mean and needn't be a level. Weight in a distant band can pull a mark far out, and the centre too.", "The shares of the highest filled and the lowest empty state are means over any states that are degenerate with them. Those within 0.3 eV can differ, since a flatter band nearby can outweigh that state.", "The rest of the states lies in shells that aren't named, such as most elements' outer s, or in no orbital, as between the atoms. Most metals' empty p shells aren't projected on, so their neighbours' counts and shares take in part of that weight.", "The empty d shell of Ba is projected on for the shares, and not for the counts.", "The d shells of Ba and La are wide enough to take in part of the neighbours' states, so their weight in the filled states can be too high.", "The f shell of La is empty in the free atom, so its count is mixed in from other states, and its weight in the filled states depends much on the projection.", "r²SCAN puts the empty f levels of La too low, so their share of the lowest empty states can be too high.", "These states are calculated without spin–orbit coupling, which would split Ba 5p and Sb 5p.", "The remaining notes are on the crystal's structure and ground state.", "The gap in r²SCAN is typically 20 to 30% too narrow, by our tests."], "values": {"filled_shells": {"Ba 5p": {"electrons_per_atom": 5.9, "centre_eV": -10.72, "lower_mark_eV": -10.9, "upper_mark_eV": -10.4}, "La 5d": {"electrons_per_atom": 1.4, "centre_eV": -2.2, "lower_mark_eV": -6.7, "upper_mark_eV": -0.9}, "La 4f": {"electrons_per_atom": 0.3, "centre_eV": -1.17, "lower_mark_eV": -3.7, "upper_mark_eV": -0.4}, "Sb 5s": {"electrons_per_atom": 0.7, "centre_eV": -6.77, "lower_mark_eV": -9.4, "upper_mark_eV": -6.5}, "Sb 5p": {"electrons_per_atom": 1.1, "centre_eV": -3.62, "lower_mark_eV": -4.0, "upper_mark_eV": -3.0}, "O 2p": {"electrons_per_atom": 5.1, "centre_eV": -1.41, "lower_mark_eV": -3.9, "upper_mark_eV": -0.3}}, "shares_within_0.3_eV_of_the_valence_band_top_percent": {"O 2p": 94, "Ba 5d": 2, "La 4f": 1, "the rest": 3}, "shares_within_0.3_eV_of_the_conduction_band_bottom_percent": {"Sb 5s": 32, "O 2p": 22, "La 5d": 21, "Ba 5d": 4, "La 4f": 4, "the rest": 18}, "shares_of_the_highest_filled_state_percent": {"O 2p": 96, "Ba 5d": 2, "La 5d": 1, "the rest": 1}, "shares_of_the_lowest_empty_state_percent": {"Sb 5s": 35, "La 5d": 28, "O 2p": 20, "Ba 5d": 5, "the rest": 12}}, "structure": {"cell": {"a": 10.554, "b": 6.095, "c": 6.152, "beta": 125.24}, "sites": [["Ba", "4i", 0.2481, 0, 0.7441], ["La", "2a", 0, 0, 0], ["Sb", "2d", 0, 0.5, 0.5], ["O", "4i", 0.2721, 0, 0.2139], ["O", "8j", 0.0312, 0.2689, 0.3045]], "relaxed_in": "r²SCAN", "starting_structure": "a calculated one from the Materials Project"}, "ground_state": {"method": "r²SCAN", "program": "our DFT code", "energy_above_hull_meV_per_atom": 0, "magnetic_order": "none"}, "notes_on_the_results": {"notes": ["The highest energy at which Ba 5p holds most of the states is −10.58 eV, and the next band begins 3.35 eV above that.", "The remaining notes are on the crystal's structure and ground state.", "The crystal's relaxation began in space group P2_1/c with 20 atoms in the primitive cell, and ended within 0.03 Å of the higher symmetry of space group C2/m."]}, "run_times": {"this_property": ["Our DFT code, r²SCAN single point with density of states, 2 runs (10 atoms, 6×6×6 k-mesh, 13×13×13 k-mesh for the density of states): 32 to 33 s each on 16 vCPUs (AMD EPYC).", "Of these, the runs added for the analysis of the shells (methods run: r²SCAN) used 8.8 vCPU-minutes.", "Of these, the runs added for the analysis of the band edges (methods run: r²SCAN) used 8.5 vCPU-minutes.", "A calculation may also rest on runs that weren't added for it."]}}